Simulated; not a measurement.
{"formula": "FeNb3(PO4)6", "space_group": "R3", "property": "effective masses", "method": {"name": "r²SCAN+U without spin–orbit coupling or phonons, as the bare bands' conductivity masses, averaged over each edge's carriers at 300 K", "program": "The DFT code and BoltzTraP2 26.3.1"}, "notes": ["A carrier's mass is the harmonic mean over directions.", "The distance to the next band is the least at one k-point, among the states within 0.1 eV of the edge.", "A density-of-states mass is that of one band with both spins which would hold as many carriers.", "The moments are held in their order, which a real crystal may have lost at 300 K. Another order, even of nearly the same energy, can halve or double a heavy mass.", "These masses can depend strongly on the U, and with the same U two codes differed by a quarter in one of our tests. Real carriers in such a crystal may hop as small polarons, which are left out.", "Coordinates of k are in the reciprocal axes of the conventional cell.", "The remaining notes are on the crystal's structure and ground state.", "In our tests on oxides, the gap in r²SCAN with a U missed measured ones by 0.5 eV on average, and was about as often too wide as too narrow.", "r²SCAN+U can choose the wrong magnetic order, or give one to a crystal that really has none."], "caution": "Some of these results are doubtful; see the notes after them.", "structure": {"cell": {"a": 8.647, "c": 22.244}, "sites": [["Fe", "3a", 0, 0, 0.0007], ["Nb", "3a", 0, 0, 0.2182], ["Nb", "3a", 0, 0, 0.5], ["Nb", "3a", 0, 0, 0.7164], ["P", "9b", 0.003, 0.2796, 0.1066], ["P", "9b", 0.0045, 0.7178, 0.6092], ["O", "9b", 0.0122, 0.8233, 0.5524], ["O", "9b", 0.0465, 0.2087, 0.7639], ["O", "9b", 0.0523, 0.2092, 0.0532], ["O", "9b", 0.0179, 0.824, 0.2671], ["O", "9b", 0.1519, 0.474, 0.1183], ["O", "9b", 0.1615, 0.4722, 0.8311], ["O", "9b", 0.1743, 0.7093, 0.3298], ["O", "9b", 0.1753, 0.7171, 0.6167]], "relaxed_in": "r²SCAN+U (U = 2.5 eV on Fe)", "starting_structure": "a calculated one from the Materials Project"}, "values": {"electron_mass_mₑ": 37, "electron_masses_by_direction_mₑ": {"in the ab plane": 44, "along c": 28}, "electron_density_of_states_mass_mₑ": 15, "effective_density_of_conduction_states_at_300_K_per_cm3": 1.5e+21, "conduction_bottom_at": "near k = (0.2, 0.07, 0.33)", "distance_to_the_next_conduction_band_of_its_spin_eV": 0.0, "distance_to_the_conduction_bottom_of_the_other_spin_eV": 0.16, "hole_mass_mₑ": 9.5, "hole_masses_by_direction_mₑ": {"in the ab plane": 15, "along c": 5.5}, "hole_density_of_states_mass_mₑ": 13, "effective_density_of_valence_states_at_300_K_per_cm3": 1.1e+21, "valence_top_at": "near k = (0.07, 0, 0.67)", "distance_to_the_next_valence_band_of_its_spin_eV": 0.0, "distance_to_the_valence_top_of_the_other_spin_eV": 0.01}, "ground_state": {"method": "r²SCAN+U", "program": "dft", "energy_above_hull_meV_per_atom": 0, "magnetic_order": "ferromagnetic", "kind_of_order_is_decided_in_this_method": false}, "notes_on_the_results": {"notes": ["The remaining notes are on the crystal's structure and ground state.", "The magnetic order is undecided, since the lowest states are too close to rank with confidence. The spins lie 8.6 Å or more apart and hardly couple, so they would be paramagnetic at all but the lowest temperatures."], "on_the_method": {"known_error": "We have no test on magnets or on bands as narrow as its electrons' and holes', whose masses depend strongly on the functional and the U, and whose real carriers often hop as small polarons."}}, "run_times": {"this_property": ["r²SCAN+U single point with band energies, 7 runs (34 atoms, 98 k-points, spin-polarised): from 41 s (bands at 2 k-points) to 5.0 min (bands at 320 k-points) on 16 vCPUs (AMD EPYC), summing to 16 min.", "BoltzTraP2, band interpolation and Boltzmann transport (34 atoms, 25 bands, 305 irreducible k-points): 14 s on 4 vCPUs (AMD EPYC).", "Together these used 4.3 vCPU-hours."]}}